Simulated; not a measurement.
{"formula": "AgBr", "space_group": "Fm-3m", "property": "sound speeds, the Debye temperature, and rough estimates of the thermal conductivity", "method": {"name": "Christoffel's equation for sound, starting from the crystal as relaxed in AM05", "program": "VASP 6.6.1", "run_in": "AM05", "by_quantity": ["Debye temperature, longitudinal speed of sound, transverse speed of sound: AM05, from the elastic constants"], "in_general": "The elastic constants, from strained cells in the ground state's own method, give the speeds and the Debye temperature. Cahill's model gives the conductivity of a glass, and Slack's formula a rough one for the crystal, with no scattering calculated and the anharmonicity guessed from Poisson's ratio. In our test on 51 measured crystals, with r²SCAN's elastic constants, Slack's was typically off by a factor of 2.6, either way. The ground state's own program gives the stresses. Our own scripts fit the elastic constants to them, and apply the published formulas."}, "structure": {"cell": {"a": 5.706}, "sites": [["Ag", "4a", 0, 0, 0], ["Br", "4b", 0.5, 0.5, 0.5]], "relaxed_in": "AM05", "starting_structure": "a measured one from the Crystallography Open Database"}, "values": {"longitudinal_sound_speed_of_a_polycrystal_in_km/s": 2.97, "shear_sound_speed_of_a_polycrystal_in_km/s": 1.2, "Debye_mean_of_the_sound_speeds_in_km/s": 1.35, "highest_sound_speed_in_any_direction_in_km/s": 3.14, "lowest_sound_speed_in_any_direction_in_km/s": 1.04, "acoustic_impedance_of_a_polycrystal_in_MRayl": 20.0, "Debye_temperature_from_the_elastic_constants_in_K": 141, "least_lattice_thermal_conductivity_at_300_K_by_Cahill's_model_in_W/(m_K)": 0.36, "lattice_thermal_conductivity_at_300_K_by_Slack's_formula_in_W/(m_K)": 0.6}, "notes_on_the_results": {"notes": ["Sound, from the elastic constants by VASP's AM05: in a polycrystal 2.97 km/s lengthwise and 1.20 in shear, from a bulk modulus of 46.4 GPa, a shear modulus of 9.7 GPa and a density of 6.71 g/cm³. Its acoustic impedance is 20.0 MRayl.", "The three waves' speeds in km/s are 3.14, 1.04 and 1.04 along a. Over all directions they range from 1.04 to 3.14.", "Debye temperature: 141 K, from a mean speed of 1.35 km/s, which is over the single crystal's directions and weights the slowest waves most.", "Cahill's model gives 0.36 W/(m K) at 300 K for the conductivity that its lattice would have as a glass, which is roughly the least that it could have.", "Slack's formula gives 0.65 W/(m K) at 300 K, for 2 atoms in the primitive cell and a Grüneisen parameter of 2.65, which is only guessed from Poisson's ratio, 0.40. No scattering of phonons was calculated."]}, "run_times": {"this_calculation": ["The learned potential PET-OMat, finite-difference Hessian to precondition DFT's relaxation, 2 runs (2 atoms): 1 s each on 4 vCPUs (AMD EPYC).", "VASP, AM05 relaxation in a fixed cell for the elastic constants, 2 runs (2 atoms, 10×10×10 k-mesh, 1 step): 17 to 24 s each on 16 vCPUs (Intel Xeon).", "Together these used 11 vCPU-minutes."]}}